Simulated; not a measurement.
{"formula": "Ba2YRu0.75Ir0.25O6", "space_group": "Fm-3m", "property": "random alloy", "of": {"alloy": "Ba2YRu1-xIrxO6", "x": 0.25}, "method": {"name": "r²SCAN on a special quasirandom cell of 120 atoms, at 0 K and without the entropy of mixing; the gap is HSE06's without spin–orbit coupling, from that cell's highest filled level to its lowest empty one", "program": "The DFT code, and icet 4.0 for the arrangement", "known_error": "In our one test on a magnet of a 4d or 5d metal HSE06's gap was about 2 eV wider than the measured one, and in 44 magnetic insulators of 3d metals it missed by 0.7 eV on average."}, "notes": ["The gap is that of one small arrangement, whose outermost levels may lie on a few atoms, so it can differ in a larger cell.", "In our tests two codes' mixing energies differed by up to 1.3 meV per atom, which here would be 0.07 eV in the interaction parameter.", "Without a U, r²SCAN's gap in a compound with moments on an open d shell can be several times too narrow, or missing.", "HSE06 can hold up the moments of an open d shell, and open a false gap in a compound that is really a metal, or make a real gap far too wide.", "r²SCAN can choose the wrong magnetic order for an end member, or give one to a crystal that really has none.", "The cell holds only 3 Ir atoms, so it is a rough stand-in for a random alloy.", "The distances are means over each shared site's 6 nearest atoms."], "structure": {"cell": {"a": 8.352}, "sites": [["Ba", "8c", 0.25, 0.25, 0.25], ["Y", "4a", 0, 0, 0], [{"Ru": 0.75, "Ir": 0.25}, "4b", 0.5, 0.5, 0.5], ["O", "24e", 0.2655, 0, 0]], "relaxed_in": "r²SCAN", "starting_structure": "one between the relaxed Ba2YRuO6 and Ba2YIrO6, both begun in the structure of Ba2YRuO6, which is a measured one from the Crystallography Open Database"}, "values": {"band_gap_eV": 1.33, "mixing_energy_meV_per_atom": 0.7, "interaction_parameter_eV_per_shared_site": 0.037, "formation_energy_eV_per_atom": -2.721, "net_spin_moment_μB_per_atom": null, "mean_sizes_of_spin_moments_in_atomic_spheres_μB": {"Ir": 0.82, "Ru": 1.55, "O": 0.1}, "density_g_per_cm3": 6.65, "volume_Å3_per_atom": 14.57, "volume_above_vegards_law_percent": -0.1, "mean_nearest_neighbour_distances_Å": {"Ru–O": 1.96, "Ir–O": 1.96}}, "ground_state": {"method": "r²SCAN", "program": "dft", "energy_above_hull_meV_per_atom": 1}, "notes_on_the_results": {"notes": ["The cell's spins were started in the antiferromagnetic order that was found for Ba2YRuO6. Another cell, which was started in Ba2YIrO6's order, gave a mixing energy of 4.4 meV per atom, at x = 0.25. No other start was tried, so a lower state may exist, and a real alloy's spins may be disordered. The mixing energy is taken from each end member's own lowest state, which for Ba2YIrO6 is ferromagnetic.", "The cell's net moment of 0.01 μB per atom doesn't count as a value, since it depends on how this one arrangement shares the atoms between the two directions of spin.", "Spin–orbit coupling is left out, though it is strong on Ir and Ru, and can change or remove the moments, and with them the order and any gap.", "The structure is the supercell's average, in Ba2YRuO6's symmetry, and the atoms lie up to 0.04 Å from its sites. A learned potential took the relaxation's first steps, and DFT finished it.", "The formation energy is relative to bcc Ba, hcp Y (ferromagnetic in r²SCAN, unlike the real metal; the moments lower that metal by about 40 meV per Y atom), fcc Ir, hcp Ru and O₂ molecules."]}, "run_times": {"this_property": ["r²SCAN single point, 9 runs: from 7 s (10 atoms, 5×5×5 k-mesh, light settings) to 15 s (20 atoms, 64 k-points, spin-polarised, light settings) on 4 vCPUs (AMD EPYC), summing to 94 s.", "r²SCAN single point (20 atoms, 150 k-points, spin-polarised): 12 s on 16 vCPUs (AMD EPYC).", "r²SCAN relaxation (10 atoms, 5×5×5 k-mesh, spin-polarised, 5 steps): 13 s on 4 vCPUs (AMD EPYC).", "r²SCAN single point with band energies, 2 runs (20 atoms, 150 k-points, spin-polarised): 13 s (bands at 12 k-points) and 24 s (bands at 68 k-points) on 16 vCPUs (AMD EPYC).", "The learned potential PET-MAD, first guess at the structure, which DFT may not use (10 atoms): 17 s on 4 vCPUs (AMD EPYC).", "r²SCAN single point, 14 runs: from 6 s (10 atoms, 6×6×6 k-mesh, light settings) to 2.0 min (10 atoms, 768 k-points, spin-polarised) on 4 vCPUs (AMD EPYC), summing to 4.5 min.", "r²SCAN single point, 7 runs (spin-polarised): from 12 s (20 atoms, 108 k-points, light settings) to 17 min (120 atoms, 64 k-points) on 16 vCPUs (AMD EPYC), summing to 20 min.", "r²SCAN single point (120 atoms, 75 k-points, spin-polarised): 11 min on 32 vCPUs (AMD EPYC).", "r²SCAN relaxation, 6 runs (spin-polarised): from 8 s (10 atoms, 7×7×7 k-mesh, 5 steps) to 11 min (120 atoms, 36 k-points, 3 steps) on 16 vCPUs (AMD EPYC), summing to 13 min.", "r²SCAN relaxation (120 atoms, 40 k-points, spin-polarised, 6 steps): 15 min on 32 vCPUs (AMD EPYC).", "r²SCAN single point with band energies (10 atoms, 1,024 k-points, bands at 68 k-points, spin-polarised): 12 s on 16 vCPUs (AMD EPYC).", "r²SCAN single point with band energies (10 atoms, 1,024 k-points, bands at 12 k-points, spin-polarised): 19 s on 4 vCPUs (AMD EPYC).", "r²SCAN single point with band energies, 2 runs (120 atoms, 75 k-points, spin-polarised): 16 min (bands at 59 k-points) and 22 min (bands at 96 k-points) on 32 vCPUs (AMD EPYC).", "The learned potential PET-OMat, relaxations of the shaken end members, with the choice of their supercell, 2 runs (120 atoms): 48 to 51 s each on 4 vCPUs (AMD EPYC).", "icet and the learned potential PET-OMat, search for a special quasirandom structure, and its relaxation to start DFT from, 2 runs (120 atoms): 28 to 29 s each on 4 vCPUs (AMD EPYC).", "r²SCAN relaxation, unconverged, 2 runs (120 atoms, 36 k-points, spin-polarised, 6 steps): 29 to 31 min each on 16 vCPUs (AMD EPYC).", "HSE06 single point with band energies (120 atoms, 4 k-points, bands at 3 k-points, spin-polarised): 21 min on 32 vCPUs (Intel Xeon).", "Together these used 71 vCPU-hours.", "Its runs, timed or not, include those on its pure end members."]}}